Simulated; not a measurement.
{"formula": "WMn2B", "space_group": "Cmcm", "property": "magnetocrystalline anisotropy and orbital moments", "method": {"name": "r²SCAN with spin–orbit coupling, in the projected form, by second variation, summed by tetrahedra, without the spins' canting", "program": "dft", "known_error": "On 20 ferromagnetic metals in our tests, given their measured structures and orders, it had the measured easy direction for 16 and the anisotropy constant within a factor of two for 10, but another order can reverse its sign. r²SCAN has no unique form for spins that can tilt. On 60 random magnets with small cells, in the DFT code but with smearing, older PAW data and coarser k-meshes, the spin–orbit part in its multicollinear form, which we trust less, differed from the projected form's by a median of 21%, and had the other sign for 6."}, "notes": ["With so heavy an element, second variation can be a third off a self-consistent result.", "The anisotropy is for 0 K, and includes the dipolar energy. We haven't tested the orbital moments against measurements.", "The remaining notes are on the crystal's structure and ground state.", "r²SCAN can give a metal moments that are too large, or that the real one lacks, and can choose the wrong order."], "structure": {"cell": {"a": 3.09, "b": 8.541, "c": 6.559}, "sites": [["W", "4c", 0, 0.058, 0.25], ["Mn", "8f", 0, 0.3538, 0.0538], ["B", "4c", 0, 0.7672, 0.25]], "relaxed_in": "r²SCAN", "starting_structure": "a calculated one, made by putting other elements into a structure from the Materials Project or the Crystallography Open Database and relaxing it with the learned potential PET-OMat"}, "values": {"anisotropy_constant_MJ_per_m3": 4.22, "anisotropy_energy_meV_per_magnetic_atom": 0.57, "easy_axis": "c", "hard_axis": "b", "direction_is_clear_of_the_k_point_error": true, "orbital_moments_μB": {"spins along c": {"W": -0.021, "Mn": 0.024, "B": -0.002}, "spins along a": {"W": -0.014, "Mn": 0.03, "B": -0.005}}}, "ground_state": {"method": "r²SCAN", "program": "dft", "energy_above_hull_meV_per_atom": 68, "magnetic_order": "antiferromagnetic"}, "notes_on_the_results": {"notes": ["In the calculated order, spins are parallel out to 2.57 Å, and opposed in all of the Mn–Mn pairs at 2.60 Å and in none at 3.09 Å. The real crystal's pattern can be another.", "Spin–orbit coupling is added to the collinear state by second variation. In r²SCAN the spin moments within atomic spheres are W ±0.13, Mn ±1.86, B ±0.12 μB.", "The easiest direction is c. Spins along a cost 0.57 meV per magnetic atom more, and along b, the hardest, 0.68. The barrier between the first two is K = 4.22 MJ/m³, to within about 0.25 from the k-points and how they are summed.", "In meV per magnetic atom, the energy along a less that along c is made of +0.55 from spin–orbit coupling in second variation with smearing, +0.03 from removing the smearing and −0.01 from the dipolar fields between the atoms (without a sample's shape). Half the change in each element's spin–orbit energy is W +0.44, Mn +0.06, B +0.00. That splits what two elements cause together equally between them, and would add up to the first part if second order were exact.", "Orbital moments are means over a site's atoms, projected on orthogonalised (Löwdin) atomic orbitals, in second variation, and positive where parallel to the atom's spin.", "The dipolar part is summed over the spin density of the run without spin–orbit coupling. It leaves out each atom's field on itself, taking an atom to be all the points that lie nearest to it.", "In its projected form, r²SCAN sees the spin density only along the direction that is being tested, so a tilt of the spins away from that direction has no exchange field. Symmetry lets the spins cant when they lie along some of these directions. The projected form leaves out the energy of that canting, which can exceed the whole anisotropy, and reverse its sign.", "The finest k-mesh has 1,728 points. The directions' energies are summed on it by tetrahedra, which have no smearing but converge more slowly with the k-mesh. The density, the spin and orbital moments and the elements' shares have a Gaussian smearing of 0.1 eV. The PAW data and the cutoff, of 528 eV, are the defaults of the DFT code."]}, "run_times": {"this_property": ["r²SCAN single point (16 atoms, 216 k-points, spin-polarised): 15 s on 8 vCPUs (Intel Xeon).", "NumPy and SciPy, dipolar sum over the spin density: 4 s on 8 vCPUs (Intel Xeon).", "r²SCAN single point with force-theorem magnetic anisotropy, continued from the converged state (16 atoms, 216 k-points, 1,728-point k-mesh for the non-self-consistent bands, spin-polarised): 3.9 min on 8 vCPUs (Intel Xeon).", "Together these used 33 vCPU-minutes."]}}